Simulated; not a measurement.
{"stack_from_the_bottom_up": "W(110) | 4 atomic planes of Ti(0001) | Cu(111)", "subject": "The electrical resistance and the adhesion of a thin crystalline layer between two conductors, as at the floor of a via in a chip's wiring.", "series": ["W(110) | 4 atomic planes of Ti(0001) | another conductor (what changes is that conductor, and with it the match of the lattices)", "Cu(111) | 4 atomic planes of Ti(0001) | another conductor (what changes is that conductor, and with it the match of the lattices)", "Liners between W(110) and Cu(111) (what changes is the liner, which is one sheet, a film of about 1 nm, or a few such films)"], "method": {"structure": "Plane-wave PAW r²SCAN in our DFT code, at 0 K, with a smooth cutoff centred on 450 eV and no spin–orbit coupling. The slab has 146 atoms and 69 Å², with vacuum beyond it and a dipole correction. Its crystals share one plane lattice, at which each bulk was relaxed along the normal. Each lead's outer planes keep that bulk's spacing, and the upper ones move as one block. The rest was relaxed with 12 k-points in the plane and 0.2 eV of Gaussian smearing, without spin.", "search": "The learned potentials PET-MAD-XS and PET-MAD proposed forms, in 405 relaxations and short anneals. Those varied each crystal's translation and twin, and the number of each lead's atoms at its face (by whole formula units), which come from or go to its bulk. 2 of 2 independent searches ended within 0.01 J/m² of PET-MAD's lowest. r²SCAN relaxed 8 forms, and the lowest that kept both leads' crystals whole is given. The faces, their terminations and orientation, and the repeat were chosen, and not searched. The interfaces were kept sharp, so mixing and reaction weren't tried.", "resistance": "Landauer transmission at zero bias between two semi-infinite perfect crystals, from plane-wave PAW DFT in our DFT code, in r²SCAN, PBEsol, LAK (the meta-GGA of Lebeda, Aschebrock and Kümmel) and PBEsol+SOC (with spin–orbit coupling), all on one structure. The junction's potential comes from a slab of 256 atoms, with about 15 Å or more of each crystal, k-points that span 38 Å or more, a Gaussian smearing of 0.1 eV and no search for lower electronic states. Each crystal's potential comes from a bulk run of its own. The plane waves fade out smoothly around 450 eV in r²SCAN, 360 eV in PBEsol, 570 eV in LAK and 360 eV in PBEsol+SOC. The conductance per area, G, is averaged over the electrons' energies at 300 K, with the atoms at rest, and is summed over 74 inequivalent k-points in r²SCAN, on a fixed mesh of 18×8. With G₁ and G₂ the perfect crystals' ballistic conductances, the specific resistance is 1/G − (1/G₁ + 1/G₂)/2, a formula that takes the arriving electrons' directions to be randomised. 1 fΩ m² is 10⁻¹⁵ Ω m².", "adhesion": "The work of adhesion parts two materials. A bare lead is left with a perfect, pure face, for which any atoms come from or go to its bulk, and a film stays on its other side. Each half keeps the stack's plane lattice, and was shaken and relaxed by r²SCAN, with no search for reconstructions. The energies are single points with 26 k-points and 0.15 eV of smearing, extrapolated to none, each with a search for lower electronic states, which tries other magnetic orders in r²SCAN only. PBEsol and RPBE use r²SCAN's structures, scaled evenly to their own mean volume of the two leads."}, "checks_and_errors": {"resistance": "This method missed its lab check. On sharp joins of 27 pairs of elemental metals, the main method differed from the resistances measured in cold, mostly sputtered multilayers by a factor of 1.8 on average, with 16 too high, and several off by over threefold. A magnet counted by a quarter of the sum of its two spins' resistances. Without the 4 pairs that mix most in those samples the mean factor was 1.6. Where two pairs' measurements differ by over 75%, it ordered them rightly 83% of the time. Through a layer of h-BN it was many orders of magnitude under the one measurement, whose transferred sheet may not have been in clean contact. We found no usable measurement for a conducting liner, a residue or a compound's join. As a second code, SIESTA with TBtrans repeated 88 of our smaller junctions in PBEsol, on the same structures and by the same formula. Of those, 53 had a liner or residue, and 81 were drawn at random. It gave no result on 2 more. It hadn't finished 2 more. Our DFT code's whole resistance differed from SIESTA's by a median 1.9%, and by at most 17%.", "adhesion": "Works of adhesion missed our lab check, on 12 similar pairs, nearly all with Cu. Clean cells at 0 K differed from the measurements, most of which were made hot, by 99% of their size on average (10 too high).", "our_tests_of_these_stacks": "In 12 stacks, longer leads with refined k-points moved the resistance by under 4%, but by 9% through graphene. In eight, denser k-points moved the work by under 1%. Relaxing 4 Å more of each lead moved the work by up to 3%, and the resistance by up to 4% in six joins and by 5, 9 and 21% through three crystalline films. In 11 such stacks drawn at random, a search of twice the effort from another seed found a form over 0.01 J/m² lower once, by 0.08 J/m². The match matters more: Mo(001) | TiN(001) | Mo(001) had about three times the resistance and twice the adhesion with Mo[100] along TiN[110], atom for atom, as with their cube axes aligned, at 8:9 cells.", "limits": "The film has no vacancies or grain boundaries, and its atoms are at rest, so it lacks a real film's own resistivity, and its resistance needn't rise with its thickness. A real liner is often amorphous, off its formula or oxidised. A small repeat has no widely spaced misfit dislocations, and fixes the crystals' orientation and strain."}, "layers_in_r²SCAN": {"lower W": {"crystal": "bcc", "surface_cells": 10, "principal_strains_in_the_plane_percent": [-1.1, -2.1], "strain_along_the_normal_percent": 1.3}, "Ti": {"crystal": "hcp", "surface_cells": 9, "principal_strains_in_the_plane_percent": [1.7, 0.6], "height_from_its_lowest_atom_to_its_highest_A": 6.94, "mean_and_largest_distance_of_an_atom_from_its_crystal's_site_A": [0.11, 0.32], "least_angle_between_its_closest_rows_and_those_of_the_crystal_below_deg": 0}, "upper Cu": {"crystal": "fcc", "surface_cells": 12, "principal_strains_in_the_plane_percent": [2.2, 1.2], "strain_along_the_normal_percent": -1.2, "least_angle_between_its_closest_rows_and_those_of_the_crystal_below_deg": 29}, "atoms_added_to_the_lower_and_the_upper_lead's_perfect_face": [0, 0]}, "resistance": {"by_method": {"r²SCAN": {"specific_resistance_fOhm_m2": 6.0, "conductance_per_fOhm_m2": 0.142, "perfect_crystal's_ballistic_conductance_per_fOhm_m2": {"lower W": 0.842, "upper Cu": 1.12}, "percent_of_channels_reflected": {"lower W": 83.1, "upper Cu": 87.3}, "percent_that_must_reflect_for_want_of_a_channel_at_the_same_wavevector_of_this_cell": {"lower W": 0.0, "upper Cu": 25.0}, "change_in_the_resistance_on_every_other_k_point_percent": 0.4}, "PBEsol": {"specific_resistance_fOhm_m2": 5.21, "conductance_per_fOhm_m2": 0.1611, "perfect_crystal's_ballistic_conductance_per_fOhm_m2": {"lower W": 0.916, "upper Cu": 1.11}, "percent_of_channels_reflected": {"lower W": 82.4, "upper Cu": 85.5}, "percent_that_must_reflect_for_want_of_a_channel_at_the_same_wavevector_of_this_cell": {"lower W": 2.0, "upper Cu": 19.0}, "change_in_the_resistance_on_every_other_k_point_percent": 0.5}, "LAK": {"specific_resistance_fOhm_m2": 7.07, "conductance_per_fOhm_m2": 0.122, "perfect_crystal's_ballistic_conductance_per_fOhm_m2": {"lower W": 0.737, "upper Cu": 1.11}, "percent_of_channels_reflected": {"lower W": 83.5, "upper Cu": 89.0}, "percent_that_must_reflect_for_want_of_a_channel_at_the_same_wavevector_of_this_cell": {"lower W": 0.0, "upper Cu": 34.0}, "program's_estimate_of_the_k_sum's_error_in_the_conductance_percent": 1.0}, "PBEsol+SOC": {"specific_resistance_fOhm_m2": 5.63, "conductance_per_fOhm_m2": 0.149, "perfect_crystal's_ballistic_conductance_per_fOhm_m2": {"lower W": 0.786, "upper Cu": 1.11}, "percent_of_channels_reflected": {"lower W": 81.0, "upper Cu": 86.6}, "percent_that_must_reflect_for_want_of_a_channel_at_the_same_wavevector_of_this_cell": {"lower W": 0.0, "upper Cu": 29.0}, "change_in_the_resistance_on_every_other_k_point_percent": -1.7}}, "range_across_methods_as_percent_of_their_mean": 31.0, "what_it_adds_to_a_via_of_10_by_10_nm_in_r²SCAN_ohm": 60.0}, "adhesion": {"lower W | Ti": {"work_of_adhesion_J_m2": {"r²SCAN": 5.02, "PBEsol": 5.31, "RPBE": 4.46}, "work_functions_of_the_parted_faces_in_r²SCAN_eV": {"lower half": 4.96, "upper half": 3.95}}, "Ti | upper Cu": {"work_of_adhesion_J_m2": {"r²SCAN": 3.3, "PBEsol": 3.59, "RPBE": 2.7}, "work_functions_of_the_parted_faces_in_r²SCAN_eV": {"lower half": 3.99, "upper half": 4.78}}}, "other_low_forms": [{"r²SCAN_energy_over_the_given_form_J_m2": 0.012, "r²SCAN_specific_resistance_fOhm_m2": 6.24}], "with_copper_for_comparison": {"Cu(111) | 4 atomic planes of Ti(0001) | Cu(111)": {"specific_resistance_fOhm_m2": {"r²SCAN": 4.98, "PBEsol": 4.11, "LAK": 5.56}, "work_of_adhesion_J_m2": {"r²SCAN": 3.36, "PBEsol": 3.64, "RPBE": 2.73}}}, "bonds_and_charges_in_r²SCAN": {"lower W | Ti": {"spacing_of_the_two_first_layers_A": 2.31, "their_ranges_of_heights_A": [0.08, 0.13], "pairs_of_the_two_materials": {"W-Ti": {"shortest_A": 2.67, "within_3.48_A": {"per_nm2": 46.6, "mean_A": 2.95}}}, "atoms_at_the_interface": {"lower W": {"W": {"atoms": 10}}, "Ti": {"Ti": {"atoms": 9}}}}, "Ti | upper Cu": {"spacing_of_the_two_first_layers_A": 2.25, "their_ranges_of_heights_A": [0.04, 0.1], "pairs_of_the_two_materials": {"Ti-Cu": {"shortest_A": 2.49, "within_3.32_A": {"per_nm2": 52.4, "mean_A": 2.87}}}, "atoms_at_the_interface": {"Ti": {"Ti": {"atoms": 9}}, "upper Cu": {"Cu": {"atoms": 12}}}}, "the leads' deeper relaxed planes": {"lower W": {"W": {"atoms": 20}}, "upper Cu": {"Cu": {"atoms": 24}}}}, "notes": ["r²SCAN found moments of up to 1.4 μB in the upper half of cut 1 and 1.4 μB in the lower half of cut 2, counting the slab's far faces.", "PBEsol found moments of up to 0.5 μB in the upper half of cut 1 and 0.5 μB in the lower half of cut 2, counting the slab's far faces.", "RPBE found moments of up to 1.1 μB in the upper half of cut 1 and 1.1 μB in the lower half of cut 2, counting the slab's far faces."], "structure": {"about": "The relaxed slab. Its first 20 atoms and its next 24 are perfect crystal, which the lower and the upper lead continue.", "cell_A": [[5.156, 0.0, 0.0], [-2.4585, 13.3252, 0.0], [0.0, 0.0, 42.0]], "atoms_A": [["W", -1.967, 10.66, 8.771], ["W", 0.365, 11.993, 8.771], ["W", 0.0, 0.0, 8.771], ["W", 2.332, 1.333, 8.771], ["W", -0.492, 2.665, 8.771], ["W", 1.84, 3.998, 8.771], ["W", -0.983, 5.33, 8.771], ["W", 1.349, 6.663, 8.771], ["W", -1.475, 7.995, 8.771], ["W", 0.857, 9.328, 8.771], ["W", -0.555, 9.994, 6.5], ["W", 1.777, 11.326, 6.5], ["W", -1.047, 12.659, 6.5], ["W", 3.744, 0.666, 6.5], ["W", 0.92, 1.999, 6.5], ["W", 3.252, 3.331, 6.5], ["W", 0.428, 4.664, 6.5], ["W", 2.761, 5.996, 6.5], ["W", -0.063, 7.329, 6.5], ["W", 2.269, 8.661, 6.5], ["Cu", 1.006, 10.891, 33.133], ["Cu", -1.572, 10.891, 33.133], ["Cu", 2.315, 13.112, 33.133], ["Cu", -0.263, 13.112, 33.133], ["Cu", 0.926, 2.007, 33.133], ["Cu", 3.504, 2.007, 33.133], ["Cu", 2.235, 4.228, 33.133], ["Cu", -0.343, 4.228, 33.133], ["Cu", 3.544, 6.449, 33.133], ["Cu", 0.966, 6.449, 33.133], ["Cu", -0.303, 8.67, 33.133], ["Cu", 2.275, 8.67, 33.133], ["Cu", 2.292, 11.626, 35.172], ["Cu", -0.286, 11.626, 35.172], ["Cu", 0.903, 0.521, 35.172], ["Cu", 3.481, 0.521, 35.172], ["Cu", 2.212, 2.742, 35.172], ["Cu", -0.366, 2.742, 35.172], ["Cu", 3.521, 4.963, 35.172], ["Cu", 0.943, 4.963, 35.172], ["Cu", -0.326, 7.184, 35.172], ["Cu", 2.252, 7.184, 35.172], ["Cu", 0.983, 9.405, 35.172], ["Cu", -1.595, 9.405, 35.172], ["W", -1.108, 12.657, 15.583], ["W", 3.713, 0.665, 15.601], ["W", 0.926, 1.998, 15.6], ["W", 3.295, 3.332, 15.591], ["W", 0.494, 4.661, 15.564], ["W", 2.821, 5.976, 15.522], ["W", -0.036, 7.323, 15.552], ["W", 2.267, 8.66, 15.57], ["W", -0.589, 9.998, 15.561], ["W", 1.715, 11.34, 15.544], ["W", 0.355, 11.99, 13.311], ["W", 5.149, 0.001, 13.319], ["W", 2.329, 1.331, 13.325], ["W", -0.489, 2.66, 13.322], ["W", 1.846, 3.99, 13.31], ["W", -0.972, 5.328, 13.299], ["W", 1.36, 6.668, 13.289], ["W", -1.469, 7.998, 13.275], ["W", 0.85, 9.324, 13.279], ["W", 3.177, 10.654, 13.298], ["W", 1.773, 11.332, 11.041], ["W", -1.053, 12.661, 11.047], ["W", 3.739, 0.666, 11.05], ["W", 0.92, 1.996, 11.048], ["W", 3.257, 3.327, 11.048], ["W", 0.434, 4.659, 11.043], ["W", 2.764, 5.99, 11.038], ["W", -0.063, 7.325, 11.034], ["W", 2.268, 8.663, 11.035], ["W", -0.556, 9.999, 11.036], ["Ti", 2.516, 13.186, 17.912], ["Ti", 2.292, 1.293, 17.896], ["Ti", -0.411, 2.729, 17.894], ["Ti", 2.057, 4.165, 17.898], ["Ti", -0.595, 5.603, 17.832], ["Ti", 2.031, 7.084, 17.824], ["Ti", -0.29, 8.683, 17.955], ["Ti", 2.545, 10.262, 17.864], ["Ti", 0.004, 11.727, 17.867], ["Ti", -0.999, 13.106, 20.199], ["Ti", 3.945, 1.27, 20.211], ["Ti", 1.337, 2.681, 20.197], ["Ti", 3.952, 4.195, 20.174], ["Ti", 1.311, 5.732, 20.135], ["Ti", -1.206, 7.117, 20.133], ["Ti", 1.579, 8.71, 20.137], ["Ti", -1.059, 10.249, 20.193], ["Ti", 1.532, 11.615, 20.197], ["Ti", 2.385, 13.086, 22.499], ["Ti", 2.255, 1.246, 22.58], ["Ti", -0.325, 2.723, 22.568], ["Ti", 2.257, 4.212, 22.474], ["Ti", -0.302, 5.686, 22.546], ["Ti", 2.309, 7.17, 22.522], ["Ti", -0.237, 8.64, 22.437], ["Ti", 2.345, 10.119, 22.553], ["Ti", -0.206, 11.625, 22.568], ["Ti", -1.134, 13.099, 24.765], ["Ti", 3.999, 1.213, 24.761], ["Ti", 1.424, 2.804, 24.749], ["Ti", 3.922, 4.225, 24.74], ["Ti", 1.45, 5.668, 24.73], ["Ti", -1.116, 7.248, 24.721], ["Ti", 1.391, 8.653, 24.73], ["Ti", -1.072, 10.094, 24.733], ["Ti", 1.525, 11.671, 24.754], ["Cu", 2.44, 8.696, 26.996], ["Cu", -0.268, 8.682, 26.924], ["Cu", -1.594, 11.018, 27.001], ["Cu", 0.959, 10.8, 27.012], ["Cu", -0.094, 13.137, 27.023], ["Cu", 2.35, 13.126, 26.946], ["Cu", 3.481, 2.141, 27.013], ["Cu", 0.885, 1.915, 27.012], ["Cu", -0.177, 4.251, 27.001], ["Cu", 2.269, 4.249, 26.931], ["Cu", 0.946, 6.577, 26.999], ["Cu", 3.506, 6.362, 26.994], ["Cu", -1.534, 9.445, 29.057], ["Cu", 1.027, 9.394, 29.057], ["Cu", -0.25, 11.647, 29.066], ["Cu", 2.3, 11.65, 29.06], ["Cu", 3.544, 0.567, 29.069], ["Cu", 0.948, 0.514, 29.066], ["Cu", -0.327, 2.768, 29.064], ["Cu", 2.219, 2.773, 29.061], ["Cu", 1.004, 5.008, 29.059], ["Cu", 3.565, 4.958, 29.055], ["Cu", 2.292, 7.207, 29.056], ["Cu", -0.318, 7.21, 29.053], ["Cu", -0.268, 10.16, 31.102], ["Cu", 2.304, 10.156, 31.094], ["Cu", 1.031, 12.384, 31.103], ["Cu", -1.548, 12.373, 31.103], ["Cu", 4.81, 1.28, 31.106], ["Cu", 2.224, 1.276, 31.098], ["Cu", 0.951, 3.503, 31.103], ["Cu", 3.529, 3.493, 31.101], ["Cu", 2.271, 5.721, 31.101], ["Cu", -0.314, 5.716, 31.093], ["Cu", 3.569, 7.942, 31.1], ["Cu", 0.991, 7.931, 31.099]]}, "run_times": ["r²SCAN relaxation of a bulk crystal, in our DFT code, 3 runs (1 to 2 atoms): 5 s each on 8 vCPUs (AMD EPYC).", "r²SCAN relaxation of the bulk crystals on their common plane lattice, in our DFT code (1 atoms): 50 s on 16 vCPUs (AMD EPYC).", "search for the stack's forms with the learned potentials PET-MAD-XS and PET-MAD, 2 runs (146 atoms): 548 to 908 s each on 16 vCPUs (AMD EPYC, Intel Xeon).", "r²SCAN relaxation of the stack, in our DFT code, 8 runs (143 to 146 atoms): 287 to 1,174 s each on 32 vCPUs (AMD EPYC, Intel Xeon).", "r²SCAN single point of a strained bulk crystal, in our DFT code (1 atoms): 144 s on 16 vCPUs (Intel Xeon).", "r²SCAN single point, in our DFT code, 6 runs (86 to 146 atoms): 97 to 227 s each on one H100.", "r²SCAN relaxation of one of the parted halves, in our DFT code, 4 runs (50 to 96 atoms): 68 to 718 s each on 16 vCPUs (AMD EPYC, Intel Xeon, Intel Xeon 6975P-C).", "r²SCAN single point, in our DFT code, 2 runs (50 to 60 atoms): 808 to 859 s each on 16 vCPUs (Intel Xeon, Intel Xeon 6975P-C).", "PBEsol relaxation of a bulk crystal, in our DFT code, 2 runs (1 atoms): 4 to 5 s each on 8 vCPUs (AMD EPYC).", "PBEsol single point, in our DFT code, 2 runs (50 to 60 atoms): 374 to 1,218 s each on 16 vCPUs (Intel Xeon, Intel Xeon 6975P-C).", "RPBE relaxation of a bulk crystal, in our DFT code, 2 runs (1 atoms): 5 s each on 8 vCPUs (AMD EPYC).", "RPBE single point, in our DFT code, 2 runs (50 to 60 atoms): 303 to 744 s each on 16 vCPUs (AMD EPYC, AMD EPYC 9755).", "r²SCAN single point, in our DFT code, in which at least one calculation stopped for want of memory, 2 runs: 1,128 to 2,177 s each on 16 vCPUs (AMD EPYC, Intel Xeon).", "r²SCAN relaxation of one of the parted halves, in our DFT code, 2 runs (86 to 96 atoms): 30 to 39 s each on one H100.", "PBEsol single point, in our DFT code, 2 runs (86 to 96 atoms): 43 to 46 s each on one H100.", "RPBE single point, in our DFT code, 2 runs (86 to 96 atoms): 31 to 33 s each on one H100.", "PBEsol single point, in our DFT code (146 atoms): 827 s on 32 vCPUs (AMD EPYC).", "RPBE single point, in our DFT code (146 atoms): 1,094 s on 32 vCPUs (Intel Xeon).", "r²SCAN transmission in our DFT code, 2 runs (256 atoms): 136 to 146 s each on one H100.", "PBEsol transmission in our DFT code (256 atoms): 121 s on one H100.", "LAK transmission in our DFT code, 2 runs (256 atoms): 174 to 627 s each on one H100.", "PBEsol+SOC transmission in our DFT code (256 atoms): 743 s on one H100."]}